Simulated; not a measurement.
{"formula": "CAs2O5", "space_group": "P1", "property": "refractive index and optical absorption", "method": {"name": "r²SCAN+rVV10 by independent particles, moved to HSE06's gap, without excitons, local fields, phonons or spin–orbit coupling", "program": "dft", "known_error": "In our tests on 54 crystals with direct gaps over 1.2 eV, it missed the refractive index measured below the gap by 3% on average, while Abbe numbers were about a quarter too high, and absorption near the edge was often only half the measured."}, "notes": ["Local fields would lower the index and the absorption most for light polarised perpendicular to its layers. In our tests on four layered semiconductors, that index less the one within the layers was 0.2 to 0.6 too high, so a large birefringence may be half the real one, and a small one many times too small or of the wrong sign.", "Coordinates of k are in the reciprocal axes of the conventional cell.", "The remaining notes are on the crystal's structure and ground state.", "The gap in r²SCAN+rVV10 is typically 20 to 30% too narrow, by our tests."], "caution": "The crystal's structure or ground state is in some doubt; see the notes after the results.", "structure": {"cell": {"a": 4.555, "b": 4.905, "c": 5.516, "alpha": 93.15, "beta": 98.22, "gamma": 112.85}, "sites": [["C", "1a", 0, 0, 0], ["As", "1a", 0.0917, 0.5848, 0.6876], ["As", "1a", 0.4907, 0.0716, 0.3781], ["O", "1a", 0.0308, 0.7403, 0.9819], ["O", "1a", 0.2173, 0.2023, 0.1733], ["O", "1a", 0.1822, 0.9291, 0.5587], ["O", "1a", 0.6793, 0.4418, 0.5317], ["O", "1a", 0.7879, 0.0506, 0.8745]], "relaxed_in": "r²SCAN+rVV10", "starting_structure": "a calculated one from the Alexandria database"}, "values": {"refractive_index_at_long_wavelengths": 1.82, "electronic_permittivity": 3.31, "refractive_index_at_589_nm": 1.85, "refractive_index_at_589_nm_by_polarisation": {"at 38° from a": 1.76, "at 20° from b": 1.86, "at 54° from c": 1.93}, "birefringence_at_long_wavelengths": 0.156, "birefringence_at_589_nm": 0.166, "abbe_number": 36, "onset_of_direct_absorption_at_1_per_μm_eV": 5.44, "onset_above_band_gap_eV": 0.07, "onset_of_direct_absorption_at_10_per_μm_eV": 6.06, "direct_absorption_at_589_nm_per_μm": 0, "efficiency_of_an_ideal_solar_cell_0.5_μm_thick_by_direct_absorption_percent": 0.0}, "ground_state": {"method": "r²SCAN+rVV10", "program": "dft", "energy_above_hull_meV_per_atom": 57, "magnetic_order": "none"}, "notes_on_the_results": {"notes": ["Every transition is moved up by 0.96 eV, which makes the least direct gap 5.44 eV, as in HSE06. The band gap in HSE06 is 5.36 eV, and without phonons nothing is absorbed between the two.", "The transition across r²SCAN+rVV10's least direct gap, at a point near k = (−0.38, 0.5, 0.5), is weak: its Kane energy 2|p|²/m is 0.65 eV, as a mean over polarisations. The first transition at that point whose mean Kane energy is 1 eV or more lies 1.80 eV higher.", "Some polarisation reaches 1 per μm at 5.44 eV, and at 5.80 eV all of them do, a spread of 0.36 eV. The first polarisation lies at 23° from b and the last at 25° from c, 84° apart.", "Up to 12 eV, the mean ε₂, smoothed by 0.1 eV, has peaks of 5.4 at 7.6 eV and 4.1 at 9.3 eV.", "The onsets share the error of HSE06's gap. In our tests on crystals other than halides to which it gave 4 to 6 eV, HSE06 missed 14 measured band gaps by 0.4 eV on average, nearly always too narrow, and 28 edges of absorption by as much, either way.", "The remaining notes are on the crystal's structure and ground state.", "The crystal's relaxation moved far from the starting structure."]}, "run_times": {"this_property": ["HSE06 single point with band energies (8 atoms, 48 k-points, bands at 8 k-points): 12 s on 16 vCPUs (AMD EPYC).", "r²SCAN+rVV10 single point with independent-particle optics (8 atoms, 168 k-points, 57 bands, k·p interpolation between the k-points): 41 s on 4 vCPUs (AMD EPYC).", "r²SCAN+rVV10 single point with independent-particle optics (8 atoms, 168 k-points, 1 k-point for the optics, 15 empty bands): 35 s on 4 vCPUs (AMD EPYC).", "Together these used 8.3 vCPU-minutes."]}}